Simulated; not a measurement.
{"formula": "NaZnSiO3(OH)", "space_group": "P2_12_12_1", "property": "infrared spectrum", "method": {"name": "r²SCAN, from the harmonic vibrations at Γ and the Born charges", "program": "dft", "known_error": "In our tests of r²SCAN on 200 measured infrared and Raman lines of 41 crystals, half of the frequencies were within 1.6% and nine in ten within 7%, soft ones worst, but no intensity was compared with a measurement."}, "notes": ["By symmetry, the optical modes are 24A, seen in Raman spectra alone; and 23B1 + 23B2 + 23B3, seen in both Raman and infrared spectra.", "Only a few kinds of bond are examined in naming a mode's motion, so it may also stretch others.", "The lines are at their harmonic, transverse frequencies. Stability away from Γ wasn't calculated. Intensities are areas, averaged over directions and for a mole of the formula as it's written. A relative one has the largest as 100, and is null where symmetry forbids the line. Brackets give the direction of the field that is absorbed. Only the main shares of the kinetic energy are given.", "The remaining notes are on the crystal's structure and ground state.", "The gap in r²SCAN is typically 20 to 30% too narrow, by our tests."], "caution": "Some of these results are doubtful; see the notes after them.", "structure": {"cell": {"a": 5.143, "b": 7.648, "c": 9.359}, "sites": [["Na", "4a", 0.0263, 0.2085, 0.3342], ["Zn", "4a", 0.0224, 0.1102, 0.9897], ["H", "4a", 0.0252, 0.2815, 0.6232], ["Si", "4a", 0.0111, 0.4853, 0.8386], ["O", "4a", 0.0815, 0.9625, 0.8263], ["O", "4a", 0.107, 0.1683, 0.5912], ["O", "4a", 0.1321, 0.832, 0.5691], ["O", "4a", 0.1752, 0.5187, 0.3501]], "relaxed_in": "r²SCAN", "starting_structure": "a calculated one from the Materials Project"}, "values": {"infrared_active_lines": 69, "strongest_line_cm-1": 2821, "its_intensity_km_per_mol": 2780, "total_intensity_km_per_mol": 6825, "highest_polar_longitudinal_frequency_cm-1": 2924, "lines": [{"frequency_cm-1": 67, "symmetry": "A", "relative_intensity": null, "raman_active": true, "kinetic_energy": "O 42%, Zn 39%"}, {"frequency_cm-1": 82, "symmetry": "B1 (∥ c)", "relative_intensity": 0, "raman_active": true, "kinetic_energy": "O 54%, Zn 35%"}, {"frequency_cm-1": 88, "symmetry": "A", "relative_intensity": null, "raman_active": true, "kinetic_energy": "Zn 41%, O 37%, Si 16%"}, {"frequency_cm-1": 98, "symmetry": "B3 (∥ a)", "relative_intensity": 0, "raman_active": true, "kinetic_energy": "Zn 46%, O 36%, Na 16%"}, {"frequency_cm-1": 100, "symmetry": "A", "relative_intensity": null, "raman_active": true, "kinetic_energy": "Na 49%, Zn 24%, O 19%"}, {"frequency_cm-1": 100, "symmetry": "B2 (∥ b)", "relative_intensity": 0, "raman_active": true, "kinetic_energy": "Na 43%, O 38%, Zn 16%"}, {"frequency_cm-1": 107, "symmetry": "B1 (∥ c)", "relative_intensity": 0, "raman_active": true, "kinetic_energy": "O 38%, Zn 24%, Na 20%"}, {"frequency_cm-1": 121, "symmetry": "B2 (∥ b)", "relative_intensity": 0, "raman_active": true, "kinetic_energy": "Zn 40%, O 29%, Na 21%"}, {"frequency_cm-1": 123, "symmetry": "B1 (∥ c)", "relative_intensity": 0, "raman_active": true, "kinetic_energy": "Na 68%, Zn 16%"}, {"frequency_cm-1": 124, "symmetry": "B3 (∥ a)", "relative_intensity": 0, "raman_active": true, "kinetic_energy": "Na 41%, O 39%, Zn 17%"}, {"frequency_cm-1": 125, "symmetry": "A", "relative_intensity": null, "raman_active": true, "kinetic_energy": "O 45%, Na 26%, Zn 24%"}, {"frequency_cm-1": 140, "symmetry": "B2 (∥ b)", "relative_intensity": 1, "raman_active": true, "kinetic_energy": "Na 42%, O 36%"}, {"frequency_cm-1": 143, "symmetry": "B3 (∥ a)", "relative_intensity": 0, "raman_active": true, "kinetic_energy": "Na 48%, O 24%, Zn 23%"}, {"frequency_cm-1": 146, "symmetry": "A", "relative_intensity": null, "raman_active": true, "kinetic_energy": "Na 57%, O 26%"}, {"frequency_cm-1": 151, "symmetry": "B3 (∥ a)", "relative_intensity": 0, "raman_active": true, "kinetic_energy": "Na 39%, O 33%, Zn 26%"}, {"frequency_cm-1": 154, "symmetry": "A", "relative_intensity": null, "raman_active": true, "kinetic_energy": "Na 79%"}, {"frequency_cm-1": 155, "symmetry": "B1 (∥ c)", "relative_intensity": 0, "raman_active": true, "kinetic_energy": "O 38%, Na 33%"}, {"frequency_cm-1": 157, "symmetry": "B2 (∥ b)", "relative_intensity": 0, "raman_active": true, "kinetic_energy": "Na 86%"}, {"frequency_cm-1": 166, "symmetry": "B2 (∥ b)", "relative_intensity": 2, "raman_active": true, "kinetic_energy": "O 40%, Zn 24%, Na 20%"}, {"frequency_cm-1": 168, "symmetry": "A", "relative_intensity": null, "raman_active": true, "kinetic_energy": "Zn 57%, O 30%"}, {"frequency_cm-1": 170, "symmetry": "B1 (∥ c)", "relative_intensity": 0, "raman_active": true, "kinetic_energy": "Na 58%, Zn 26%"}, {"frequency_cm-1": 173, "symmetry": "B3 (∥ a)", "relative_intensity": 0, "raman_active": true, "kinetic_energy": "Na 56%, O 34%"}, {"frequency_cm-1": 182, "symmetry": "B2 (∥ b)", "relative_intensity": 0, "raman_active": true, "kinetic_energy": "Zn 55%, O 36%"}, {"frequency_cm-1": 183, "symmetry": "B3 (∥ a)", "relative_intensity": 0, "raman_active": true, "kinetic_energy": "O 60%, Na 20%, Si 19%"}, {"frequency_cm-1": 186, "symmetry": "B1 (∥ c)", "relative_intensity": 1, "raman_active": true, "kinetic_energy": "Na 56%, Zn 24%, O 17%"}, {"frequency_cm-1": 187, "symmetry": "A", "relative_intensity": null, "raman_active": true, "kinetic_energy": "Na 42%, O 38%"}, {"frequency_cm-1": 189, "symmetry": "B3 (∥ a)", "relative_intensity": 0, "raman_active": true, "kinetic_energy": "Zn 53%, Na 25%, O 21%"}, {"frequency_cm-1": 194, "symmetry": "B2 (∥ b)", "relative_intensity": 0, "raman_active": true, "kinetic_energy": "Na 60%, O 30%"}, {"frequency_cm-1": 202, "symmetry": "B1 (∥ c)", "relative_intensity": 0, "raman_active": true, "kinetic_energy": "O 76%", "motion": "turns HSiO₄ groups"}, {"frequency_cm-1": 218, "symmetry": "B3 (∥ a)", "relative_intensity": 3, "raman_active": true, "kinetic_energy": "Zn 33%, O 32%, Na 30%"}, {"frequency_cm-1": 226, "symmetry": "A", "relative_intensity": null, "raman_active": true, "kinetic_energy": "O 62%, Zn 15%"}, {"frequency_cm-1": 229, "symmetry": "B1 (∥ c)", "relative_intensity": 0, "raman_active": true, "kinetic_energy": "Zn 42%, O 35%, Na 20%"}, {"frequency_cm-1": 238, "symmetry": "B2 (∥ b)", "relative_intensity": 0, "raman_active": true, "kinetic_energy": "O 71%, Zn 21%"}, {"frequency_cm-1": 249, "symmetry": "A", "relative_intensity": null, "raman_active": true, "kinetic_energy": "O 82%"}, {"frequency_cm-1": 258, "symmetry": "B3 (∥ a)", "relative_intensity": 3, "raman_active": true, "kinetic_energy": "O 61%, Zn 25%"}, {"frequency_cm-1": 260, "symmetry": "B2 (∥ b)", "relative_intensity": 0, "raman_active": true, "kinetic_energy": "O 70%, Zn 20%"}, {"frequency_cm-1": 262, "symmetry": "B1 (∥ c)", "relative_intensity": 1, "raman_active": true, "kinetic_energy": "O 67%, Zn 17%"}, {"frequency_cm-1": 293, "symmetry": "A", "relative_intensity": null, "raman_active": true, "kinetic_energy": "O 61%, Zn 25%"}, {"frequency_cm-1": 301, "symmetry": "B2 (∥ b)", "relative_intensity": 0, "raman_active": true, "kinetic_energy": "O 58%, Zn 25%"}, {"frequency_cm-1": 309, "symmetry": "B3 (∥ a)", "relative_intensity": 0, "raman_active": true, "kinetic_energy": "O 61%, Si 35%", "motion": "shifts HSiO₄ groups"}, {"frequency_cm-1": 328, "symmetry": "A", "relative_intensity": null, "raman_active": true, "kinetic_energy": "O 76%", "motion": "turns HSiO₄ groups"}, {"frequency_cm-1": 328, "symmetry": "B1 (∥ c)", "relative_intensity": 1, "raman_active": true, "kinetic_energy": "O 59%, Zn 27%"}, {"frequency_cm-1": 330, "symmetry": "B2 (∥ b)", "relative_intensity": 2, "raman_active": true, "kinetic_energy": "O 72%"}, {"frequency_cm-1": 334, "symmetry": "B3 (∥ a)", "relative_intensity": 0, "raman_active": true, "kinetic_energy": "O 64%, Si 20%"}, {"frequency_cm-1": 346, "symmetry": "B1 (∥ c)", "relative_intensity": 0, "raman_active": true, "kinetic_energy": "O 76%, Si 16%"}, {"frequency_cm-1": 379, "symmetry": "B1 (∥ c)", "relative_intensity": 1, "raman_active": true, "kinetic_energy": "O 80%", "motion": "bends HSiO₄ groups"}, {"frequency_cm-1": 384, "symmetry": "B3 (∥ a)", "relative_intensity": 0, "raman_active": true, "kinetic_energy": "O 87%", "motion": "bends HSiO₄ groups"}, {"frequency_cm-1": 393, "symmetry": "A", "relative_intensity": null, "raman_active": true, "kinetic_energy": "O 79%", "motion": "bends HSiO₄ groups"}, {"frequency_cm-1": 396, "symmetry": "B2 (∥ b)", "relative_intensity": 0, "raman_active": true, "kinetic_energy": "O 80%", "motion": "bends HSiO₄ groups"}, {"frequency_cm-1": 432, "symmetry": "A", "relative_intensity": null, "raman_active": true, "kinetic_energy": "O 76%, Si 21%", "motion": "bends HSiO₄ groups"}, {"frequency_cm-1": 439, "symmetry": "B2 (∥ b)", "relative_intensity": 4, "raman_active": true, "kinetic_energy": "O 78%, Si 19%", "motion": "bends HSiO₄ groups"}, {"frequency_cm-1": 446, "symmetry": "B1 (∥ c)", "relative_intensity": 0, "raman_active": true, "kinetic_energy": "O 85%", "motion": "bends HSiO₄ groups"}, {"frequency_cm-1": 454, "symmetry": "B3 (∥ a)", "relative_intensity": 0, "raman_active": true, "kinetic_energy": "O 88%", "motion": "bends HSiO₄ groups"}, {"frequency_cm-1": 487, "symmetry": "A", "relative_intensity": null, "raman_active": true, "kinetic_energy": "O 68%, Si 26%", "motion": "bends HSiO₄ groups"}, {"frequency_cm-1": 501, "symmetry": "B2 (∥ b)", "relative_intensity": 7, "raman_active": true, "kinetic_energy": "O 70%, Si 21%", "motion": "bends HSiO₄ groups"}, {"frequency_cm-1": 504, "symmetry": "B1 (∥ c)", "relative_intensity": 2, "raman_active": true, "kinetic_energy": "O 67%, Si 29%", "motion": "bends HSiO₄ groups"}, {"frequency_cm-1": 511, "symmetry": "B3 (∥ a)", "relative_intensity": 2, "raman_active": true, "kinetic_energy": "O 75%, Si 19%", "motion": "bends HSiO₄ groups"}, {"frequency_cm-1": 517, "symmetry": "A", "relative_intensity": null, "raman_active": true, "kinetic_energy": "O 84%", "motion": "bends HSiO₄ groups"}, {"frequency_cm-1": 525, "symmetry": "B2 (∥ b)", "relative_intensity": 4, "raman_active": true, "kinetic_energy": "O 79%, Si 17%", "motion": "bends HSiO₄ groups"}, {"frequency_cm-1": 546, "symmetry": "B3 (∥ a)", "relative_intensity": 0, "raman_active": true, "kinetic_energy": "O 90%", "motion": "bends HSiO₄ groups"}, {"frequency_cm-1": 550, "symmetry": "B1 (∥ c)", "relative_intensity": 0, "raman_active": true, "kinetic_energy": "O 75%, Si 17%", "motion": "bends HSiO₄ groups"}, {"frequency_cm-1": 562, "symmetry": "B3 (∥ a)", "relative_intensity": 5, "raman_active": true, "kinetic_energy": "O 75%, Si 19%", "motion": "bends HSiO₄ groups"}, {"frequency_cm-1": 568, "symmetry": "A", "relative_intensity": null, "raman_active": true, "kinetic_energy": "O 77%, Si 19%", "motion": "bends HSiO₄ groups"}, {"frequency_cm-1": 583, "symmetry": "B2 (∥ b)", "relative_intensity": 0, "raman_active": true, "kinetic_energy": "O 85%", "motion": "bends HSiO₄ groups"}, {"frequency_cm-1": 584, "symmetry": "B1 (∥ c)", "relative_intensity": 0, "raman_active": true, "kinetic_energy": "O 89%", "motion": "bends HSiO₄ groups"}, {"frequency_cm-1": 813, "symmetry": "B1 (∥ c)", "relative_intensity": 1, "raman_active": true, "kinetic_energy": "O 81%", "motion": "stretches Si–O"}, {"frequency_cm-1": 822, "symmetry": "B2 (∥ b)", "relative_intensity": 3, "raman_active": true, "kinetic_energy": "O 79%, Si 17%", "motion": "stretches Si–O"}, {"frequency_cm-1": 823, "symmetry": "A", "relative_intensity": null, "raman_active": true, "kinetic_energy": "O 82%", "motion": "stretches Si–O"}, {"frequency_cm-1": 828, "symmetry": "B3 (∥ a)", "relative_intensity": 0, "raman_active": true, "kinetic_energy": "O 90%", "motion": "stretches Si–O"}, {"frequency_cm-1": 886, "symmetry": "B2 (∥ b)", "relative_intensity": 14, "raman_active": true, "kinetic_energy": "O 73%, Si 24%", "motion": "stretches Si–O symmetrically"}, {"frequency_cm-1": 887, "symmetry": "B1 (∥ c)", "relative_intensity": 6, "raman_active": true, "kinetic_energy": "O 67%, Si 32%", "motion": "stretches Si–O"}, {"frequency_cm-1": 910, "symmetry": "A", "relative_intensity": null, "raman_active": true, "kinetic_energy": "O 68%, Si 31%", "motion": "stretches Si–O"}, {"frequency_cm-1": 922, "symmetry": "A", "relative_intensity": null, "raman_active": true, "kinetic_energy": "O 63%, Si 35%", "motion": "stretches Si–O"}, {"frequency_cm-1": 924, "symmetry": "B2 (∥ b)", "relative_intensity": 2, "raman_active": true, "kinetic_energy": "O 58%, Si 41%", "motion": "stretches Si–O antisymmetrically"}, {"frequency_cm-1": 930, "symmetry": "B3 (∥ a)", "relative_intensity": 2, "raman_active": true, "kinetic_energy": "O 62%, Si 37%", "motion": "stretches Si–O symmetrically"}, {"frequency_cm-1": 931, "symmetry": "B1 (∥ c)", "relative_intensity": 19, "raman_active": true, "kinetic_energy": "O 59%, Si 38%", "motion": "stretches Si–O"}, {"frequency_cm-1": 942, "symmetry": "B3 (∥ a)", "relative_intensity": 21, "raman_active": true, "kinetic_energy": "O 58%, Si 42%", "motion": "stretches Si–O antisymmetrically"}, {"frequency_cm-1": 943, "symmetry": "A", "relative_intensity": null, "raman_active": true, "kinetic_energy": "O 58%, Si 41%", "motion": "stretches Si–O antisymmetrically"}, {"frequency_cm-1": 954, "symmetry": "B1 (∥ c)", "relative_intensity": 0, "raman_active": true, "kinetic_energy": "O 59%, Si 40%", "motion": "stretches Si–O antisymmetrically"}, {"frequency_cm-1": 962, "symmetry": "B2 (∥ b)", "relative_intensity": 0, "raman_active": true, "kinetic_energy": "O 56%, Si 38%", "motion": "stretches Si–O antisymmetrically"}, {"frequency_cm-1": 984, "symmetry": "B3 (∥ a)", "relative_intensity": 0, "raman_active": true, "kinetic_energy": "H 37%, O 34%, Si 29%", "motion": "stretches Si–O antisymmetrically"}, {"frequency_cm-1": 1031, "symmetry": "B1 (∥ c)", "relative_intensity": 6, "raman_active": true, "kinetic_energy": "H 91%", "motion": "bends HSiO₄ groups"}, {"frequency_cm-1": 1033, "symmetry": "B2 (∥ b)", "relative_intensity": 0, "raman_active": true, "kinetic_energy": "H 88%", "motion": "bends HSiO₄ groups"}, {"frequency_cm-1": 1034, "symmetry": "A", "relative_intensity": null, "raman_active": true, "kinetic_energy": "H 90%", "motion": "bends HSiO₄ groups"}, {"frequency_cm-1": 1061, "symmetry": "B3 (∥ a)", "relative_intensity": 3, "raman_active": true, "kinetic_energy": "H 60%, O 28%", "motion": "bends HSiO₄ groups"}, {"frequency_cm-1": 1221, "symmetry": "A", "relative_intensity": null, "raman_active": true, "kinetic_energy": "H 96%", "motion": "bends HSiO₄ groups"}, {"frequency_cm-1": 1227, "symmetry": "B3 (∥ a)", "relative_intensity": 1, "raman_active": true, "kinetic_energy": "H 92%", "motion": "bends HSiO₄ groups"}, {"frequency_cm-1": 1234, "symmetry": "B2 (∥ b)", "relative_intensity": 2, "raman_active": true, "kinetic_energy": "H 94%", "motion": "bends HSiO₄ groups"}, {"frequency_cm-1": 1239, "symmetry": "B1 (∥ c)", "relative_intensity": 2, "raman_active": true, "kinetic_energy": "H 93%", "motion": "bends HSiO₄ groups"}, {"frequency_cm-1": 2815, "symmetry": "A", "relative_intensity": null, "raman_active": true, "kinetic_energy": "H 93%", "motion": "stretches O–H"}, {"frequency_cm-1": 2821, "symmetry": "B2 (∥ b)", "relative_intensity": 100, "raman_active": true, "kinetic_energy": "H 93%", "motion": "stretches O–H"}, {"frequency_cm-1": 2873, "symmetry": "B3 (∥ a)", "relative_intensity": 6, "raman_active": true, "kinetic_energy": "H 93%", "motion": "stretches O–H"}, {"frequency_cm-1": 2894, "symmetry": "B1 (∥ c)", "relative_intensity": 7, "raman_active": true, "kinetic_energy": "H 93%", "motion": "stretches O–H"}]}, "ground_state": {"method": "r²SCAN", "program": "dft", "energy_above_hull_meV_per_atom": 0, "magnetic_order": "none"}, "notes_on_the_results": {"notes": ["The Born charges, as means over directions and each element's atoms, are 1.11 for Na, 2.03 for Zn, 0.78 for H, 2.92 for Si and −1.71 for O. A line's dipole needn't follow from the mean Born charges, since their principal values run from 0.25 to 1.77 for H and from −2.41 to −1.02 for O.", "A proton lies in a short hydrogen bond, which harmonic vibrations describe poorly."]}, "run_times": {"this_property": ["r²SCAN DFPT Γ-point phonons, permittivity and Born charges with their ground state (32 atoms, 45 k-points, further k-points of its own for the field's response): 3.9 min on 16 vCPUs (Intel Xeon)."]}}